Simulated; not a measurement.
{"formula": "Ag3Sc3TiS8", "space_group": "R-3m", "property": "Seebeck coefficient against doping and temperature", "of": {"carriers": "holes"}, "method": {"name": "Boltzmann equation at a constant relaxation time, on HSE06's bands with spin–orbit coupling, as our own script fitted them to its levels and r²SCAN's", "program": "The DFT code and BoltzTraP2 26.3.1", "known_error": "In our tests on 16 doped crystals with gaps under 1 eV in r²SCAN, it missed 66 measured coefficients by 20 μV/K in the median, and nine in ten by under 70."}, "notes": ["BoltzTraP2 interpolated the bands from 207 k-points that symmetry leaves distinct, and misses further points near the edges by about 2 meV.", "Each mass is that of one parabolic band with as many holes and the same conductivity or Seebeck coefficient.", "The values without an axis are for grains of all orientations side by side.", "While one sign of carrier conducts, the coefficient depends on how the relaxation time changes with energy, and not on its length. The second set of values has scattering in proportion to the density of states, which in doped crystals missed measurements by more, nearly always falling short, and sometimes had the wrong sign.", "The highest power factor is sought among the dopings of 10¹⁷ to 10²¹ per cm³ that give the coefficient the carriers' own sign, and leave the Fermi level within 0.5 eV of the gap.", "Doping only moves the Fermi level in the static crystal's bands, which is crude at 10²¹ per cm³. Phonon drag and polarons are left out, and whether the crystal can be so doped or so heated isn't calculated.", "The remaining notes are on the crystal's structure and ground state.", "r²SCAN puts Cu's and Ag's filled d levels too high, so such a compound's gap is typically 0.6 to 1.1 eV too narrow, and can close."], "caution": "Some of these results are doubtful; see the notes after them.", "structure": {"cell": {"a": 7.387, "c": 19.266}, "sites": [["Ag", "9d", 0.5, 0, 0.5], ["Sc", "9e", 0.5, 0, 0], ["Ti", "3a", 0, 0, 0], ["S", "6c", 0, 0, 0.258], ["S", "18h", 0.1595, 0.8405, 0.0722]], "relaxed_in": "r²SCAN", "starting_structure": "a calculated one from the Alexandria database"}, "values": {"net_doping_per_cm3": [1e+18, 1e+19, 1e+20, 1e+21], "seebeck_coefficient_microvolt_per_K": {"300 K": [514, 328, 191, 73], "600 K": [677, 480, 291, 121], "900 K": [733, 535, 339, 152]}, "seebeck_coefficient_with_scattering_by_density_of_states_microvolt_per_K": {"300 K": [367, 186, 55, 61], "600 K": [531, 336, 164, 85], "900 K": [624, 427, 240, 103]}, "seebeck_coefficient_by_axis_microvolt_per_K": {"a": {"300 K": [502, 316, 177, 72], "600 K": [666, 469, 283, 120], "900 K": [728, 530, 335, 151]}, "c": {"300 K": [558, 373, 230, 75], "600 K": [702, 504, 311, 123], "900 K": [745, 546, 349, 154]}}, "conductivity_over_relaxation_time_1e18_per_ohm_m_s": {"300 K": [0.055, 0.54, 5.1, 41], "600 K": [0.046, 0.46, 4.4, 40], "900 K": [0.041, 0.41, 4.0, 37]}, "conductivity_over_relaxation_time_by_axis_1e18_per_ohm_m_s": {"a": {"300 K": [0.065, 0.64, 5.7, 40], "600 K": [0.049, 0.49, 4.7, 40], "900 K": [0.042, 0.42, 4.1, 37]}, "c": {"300 K": [0.035, 0.35, 3.9, 41], "600 K": [0.04, 0.4, 4.0, 40], "900 K": [0.039, 0.39, 3.9, 37]}}, "undoped_seebeck_coefficient_microvolt_per_K": {"900 K": 593}, "undoped_seebeck_coefficient_with_scattering_by_density_of_states_microvolt_per_K": {"900 K": 864}, "undoped_seebeck_coefficient_by_axis_microvolt_per_K": {"a": {"900 K": 489}, "c": {"900 K": 870}}, "undoped_conductivity_over_relaxation_time_1e18_per_ohm_m_s": {"900 K": 0.00091}, "undoped_conductivity_over_relaxation_time_by_axis_1e18_per_ohm_m_s": {"a": {"900 K": 0.001}, "c": {"900 K": 0.00075}}, "undoped_carriers_of_each_sign_per_cm3": {"900 K": 1.7e+16}, "fermi_level_below_the_valence_band_top_eV": {"300 K": [-0.07, 0.0, 0.08, 0.2], "600 K": [-0.23, -0.11, 0.01, 0.18], "900 K": [-0.42, -0.25, -0.06, 0.16]}, "conductivity_mass_in_electron_masses": {"300 K": [0.51, 0.52, 0.56, 0.69], "600 K": [0.62, 0.62, 0.63, 0.71], "900 K": [0.69, 0.69, 0.7, 0.76]}, "seebeck_mass_in_electron_masses": {"300 K": [1.2, 1.3, 1.9, 2.5], "600 K": [2.1, 2.1, 2.2, 2.3], "900 K": [2.1, 2.1, 2.1, 2.1]}, "highest_power_factor_over_relaxation_time_1e10_W_per_m_K2_s": {"300 K": 27, "600 K": 62, "900 K": 87}, "doping_at_that_power_factor_per_cm3": {"300 K": 4e+20, "600 K": 6e+20, "900 K": 8e+20}, "seebeck_coefficient_at_that_power_factor_microvolt_per_K": {"300 K": 124, "600 K": 154, "900 K": 170}, "gap_of_these_bands_eV": 1.61}, "ground_state": {"method": "r²SCAN", "program": "dft", "energy_above_hull_meV_per_atom": 42, "magnetic_order": "none"}, "notes_on_the_results": {"notes": ["The bands are r²SCAN's, corrected by a fit to HSE06's own levels at 34 k-points. Near the edges the fit misses a point that is left out of it by about 6 meV, on average.", "The bands have a gap of 1.61 eV, against a gap of 0.90 eV in r²SCAN with spin–orbit coupling.", "Within 0.3 eV of their top, the valence bands have maxima at the zone-boundary point k = (0, 0, 1.5) (one valley), at the zone-boundary point k = (0, 0, 1.5) (one valley, 0.04 eV lower) and at a point near k = (0.25, 0.23, 0.02) (one valley, 0.11 eV lower). Here k is in the reciprocal axes of the conventional cell. Valleys with a barrier of under 15 meV between them count as one.", "The undoped values hang on the gap, and the coefficient above all on the assumption that electrons and holes have the same relaxation time. At 900 K they hold only for a perfect crystal, since a real one's defects can outnumber so few carriers. At 900 K the coefficient can be tens of μV/K off, since the sums count no state over 18 kT from the Fermi level. At 300 and 600 K the gap is too wide for the sums to give them."]}, "run_times": {"this_property": ["r²SCAN+SOC single point with band energies, 7 runs (15 atoms, 4×4×4 k-mesh): from 13 s (bands at 4 k-points) to 67 s (bands at 71 k-points) on 16 vCPUs (Intel Xeon), summing to 4.7 min.", "Gaussian-process model of a hybrid's correction to the bands, 3 runs: 1 to 2 s each on 4 vCPUs (Intel Xeon), summing to 4 s.", "HSE06+SOC single point with band energies, 3 runs (15 atoms, 16 k-points, light settings): from 2.1 min (bands at 9 k-points) to 3.4 min (bands at 12 k-points) on 32 vCPUs (Intel Xeon), summing to 7.8 min.", "BoltzTraP2, band interpolation and Boltzmann transport (15 atoms, 12 bands, 207 irreducible k-points): 4 s on 4 vCPUs (Intel Xeon).", "BoltzTraP2, band interpolation and search for valleys (15 atoms, 12 bands, 207 irreducible k-points): 2 s on 4 vCPUs (Intel Xeon).", "Together these used 5.4 vCPU-hours."]}}